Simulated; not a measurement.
{"formula": "Ca2Au2Zn", "space_group": "Immm", "property": "optical response and colour of a metal", "method": {"name": "r²SCAN", "program": "dft", "known_error": "In our tests on 21 metals, its reflectance near 633 nm missed the measured one by 4 percentage points in the median, but by 19 to 28 in copper, TiN and AuAl₂, and in an earlier test by 38 in VN."}, "notes": ["The spectrum is that of independent particles, without local fields or spin–orbit coupling. The free electrons' damping isn't calculated, but taken as 0.1 eV. The transitions between bands are smeared by 0.1 eV, and their lifetimes, which would smooth peaks and dips, are left out.", "A reflectance is a flat surface's at normal incidence, and the colour is that of its mirror reflection in daylight. They and ε are means over polarisations. The film is free-standing and has that mean ε, and the sunlight is AM1.5G. The sphere is far smaller than the wavelength, and a value for a range is a mean over photon energy.", "r²SCAN puts the filled d bands of Au too high, so any transitions from them begin too low, in a true metal by some tenths of an eV.", "The lowest plasmon is taken as the first energy at which ε₁ rises through zero with an ε₂ under 2, or under 5 if that zero is sharp. The strongest peak of energy loss can lie far higher."], "values": {"unscreened_plasma_energy_of_free_electrons_eV": 5.28, "least_unscreened_plasma_energy_over_polarisations_eV": 4.46, "polarisation_of_plasmon_and_onset": "along b", "lowest_plasmon_eV": 4.12, "interband_onset_eV": null, "width_of_clear_window_above_plasmon_eV": 0.0, "reflectance_percent": {"450 nm": 61, "550 nm": 72, "633 nm": 77, "650 nm": 76}, "permittivity_at_633_nm": {"ε1": -15, "ε2": 7.6}, "interband_ε2": {"0.5 eV": 79, "0.75 eV": 59, "1 eV": 29, "1.25 eV": 28, "1.5 eV": 19, "2 eV": 6.7, "3 eV": 4.2, "5 eV": 5.2}, "plasmonic_quality_−ε1/ε2_at_633_nm": 2.0, "colour_CIELAB": {"L*": 88, "a*": 0, "b*": 9, "C*": 9}, "sunlight_absorbed_by_an_opaque_piece_percent": 26, "daylight_through_a_10_nm_film_percent": 47, "width_of_hyperbolic_range_eV": 0.0, "absorption_of_a_small_sphere_in_water_um2_per_um3": {"400 to 700 nm": 32, "700 to 1350 nm": 4.9}, "mean_interband_ε2_from_800_to_2500_nm": 40}, "structure": {"cell": {"a": 4.161, "b": 6.292, "c": 8.752}, "sites": [["Ca", "4i", 0, 0, 0.2969], ["Au", "4g", 0, 0.2675, 0], ["Zn", "2b", 0, 0.5, 0.5]], "relaxed_in": "r²SCAN", "starting_structure": "a calculated one from the Alexandria database"}, "ground_state": {"method": "r²SCAN", "program": "dft", "energy_above_hull_meV_per_atom": 47, "magnetic_order": "none"}, "notes_on_the_results": {"notes": ["The free electrons' plasma energy is 5.28 eV (5.6 along a, 5.7 along b and 4.5 along c). The plasmon is given for light polarised along b, where the crystal conducts best. With the transitions between bands, the lowest plasmon lies at 4.12 eV, where that polarisation's ε₁ rises through zero and ε₂, with the free electrons' part, is 1.8. By axis, the lowest plasmons are: none under 8 eV (a zero at 4.11 eV is too damped) along a, 4.12 eV along b and none under 8 eV (a zero at 3.69 eV is too damped) along c.", "Up to 8 eV, the mean ε₂ of the transitions between bands has a local peak of 5.8 at 5.5 eV. For light polarised along b, the ε₂ of the transitions between bands is already over 1 at 0.3 eV, the lowest energy that is looked at, so no onset is given. It is over 1 at the plasmon, so no clear window, in which it would stay under 1, opens there.", "At 633 nm, by axis, ε is −19 + 7.6i along a, −21 + 7.2i along b and −5.5 + 8.0i along c. Depending on the polarisation, it reflects 85% along a, 87% along b and 57% along c, a contrast of 30 points.", "Between 0.5 and 5 eV, a small sphere of it in water absorbs with its most prominent peak at 3.54 eV, where its cross-section for each volume is 123 μm² per μm³ and ε is −3.3 + 2.1i for the polarisation that absorbs most. The sphere's plasmon needs ε₁ near −3.5 and a small ε₂.", "From 5.12 eV to 6.02 eV, ε₁ is negative for one polarisation and positive for another, and that is the widest of several such stretches. But to count as hyperbolic it has to be larger in size than ε₂ in both, and no such range is 0.05 eV wide. Within that stretch it comes nearest at 5.61 eV, where ε is −0.43 + 5.4i along a, −1.5 + 5.2i along b and 1.9 + 6.6i along c."]}, "run_times": {"this_property": ["r²SCAN single point with independent-particle optics (5 atoms, 576 k-points, 288-point k-mesh for the optics, 80 bands, k·p interpolation between the k-points): 92 s on 4 vCPUs (Intel Xeon)."]}}